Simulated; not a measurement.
{"material": "Pd₂B on ZnO(000-1)", "family": "contacts to zinc oxide and gallium oxide", "design": {"semiconductor": "ZnO", "face": "(000-1)", "contact": "Pd2B"}, "name": "Pd₂B on ZnO(000-1)", "semiconductor": "ZnO", "semiconductor_face": "(000-1)", "contact": "Pd2B", "contact_structure": "relaxed from COD 1511294", "contact_space_group": "Pnnm", "spin": "none, so any magnetic order is left out", "terminating_element": null, "segregated_element": null, "method": "Periodic cells of alternating semiconductor and contact, each with two interfaces and its own orientation of the contact, which takes the strain. The learned potential PET-MAD chose each cell's endings and arrangement. Our DFT code then relaxed all but the semiconductor's middle in r²SCAN (PAW, 480 eV). A barrier joins r²SCAN's Fermi level to the bulk's HSE06 band edges through the electrostatic potential in that middle, with spin–orbit coupling in the valence edge. It is the named face's, and the interface energy is the mean of that face's and the opposite one's. The interface energy is against the bulk semiconductor and the strained contact, whose strain energy is the learned potential's, at the chemical potentials given, which are in the middle of any range that is left free, and against the pure element for any added atoms. That with no reservoir has each cell at the potentials that favour it least, of those that the two crystals allow. A relaxation has settled once its forces are under 0.12 eV/Å and the next step promises under 0.03 eV, or once they are under 0.35 eV/Å and two steps have gained under 0.03 eV.", "check_against_measurements": {"summary": "This method failed its comparison with measurements on such contacts. Against published electron barriers of 28 contacts on ZnO and β-Ga₂O₃, it was 0.57 eV off (root mean square), and 0.28 eV too low on average. The difference between two contacts was 0.75 eV off, which is worse than the 0.25 eV of predicting none, as it makes barriers vary with the metal far more than measured ones do. Compounds and interface energies are unchecked. That comparison came before the search was made to favour stoichiometric faces, and a rerun of most of its cases was still worse than predicting none. The calculated gaps of ZnO and β-Ga₂O₃ are only 2.50 and 4.19 eV, against a measured 3.35 (as quoted in Allen's thesis, University of Canterbury, 2008) and 4.88 (as quoted by Mock et al., Physical Review B 96, 245205, 2017), so hole barriers are probably too low. So these values are this method's, and aren't known to be a real contact's.", "properties": {}}, "notes": ["on this polar face the barrier is rough, as the potential's slope in the semiconductor's middle is followed in a straight line to the face", "every interface is clean and at 0 K; the search lets the outer 3 to 4 Å of each crystal mix, which for a reactive metal can take up most or all of the contact, as that may be only 11 Å thick", "the search is short and can miss the lowest arrangement, and the barriers have no image lowering or band bending", "the k-mesh is shifted to leave out the zone's centre, so states at a band's very edge aren't sampled; a negative barrier means that the Fermi level lies in the band, and its size is rough", "VASP supplied the band edges' small steps from the k-mesh to the true extrema, and the spin–orbit shift", "in choosing the cells, any more or less O than a stoichiometric face has was priced at whichever end of the semiconductor's range of chemical potentials favours it least", "the search could add or remove outer atoms, so the element that meets the contact needn't be the one that usually ends this face"], "caution": "Some of these results are doubtful; see the notes after them.", "electron_barrier_eV": -0.15, "hole_barrier_eV": 2.65, "hse06_band_gap_eV": 2.5, "interface_energy_J_per_m2": 0.93, "interface_energy_with_no_reservoir_J_per_m2": 0.98, "values_are": "means over the cells", "cells_without_a_result": 0, "barrier_standard_error_eV": 0.14, "barrier_standard_error_is": "from the 0.27 eV by which such a contact's cells usually scatter", "chemical_potentials_against_the_elements_eV": {"Zn": -1.64, "O": -1.64, "Pd": -0.21, "B": -0.43}, "cells": [{"contact_face": "(101)", "contact_strains_percent": [-1.0, -5.4], "area_angstrom2": 54.5, "formula": "B21O54Pd40Zn54", "electron_barrier_eV": -0.33, "hole_barrier_eV": 2.83, "interface_energy_J_per_m2": 0.86, "rough_electron_barrier_at_the_opposite_face_eV": 0.4, "k_mesh": [6, 4, 1], "largest_force_eV_per_angstrom": 0.064, "relaxation_settled": true, "thickest_mixed_layer_angstrom": 2.7, "contact_atoms": 61, "contact_atoms_over_3.6_angstrom_from_the_semiconductors": 38, "structure_from_the_learned_potential": {"lattice_angstrom": [[4.858, 2.805, 0.0], [-4.858, 8.415, 0.0], [-1.692, -0.971, 38.013]], "species": ["Pd", "Pd", "Pd", "Pd", "B", "B", "B", "B", "Pd", "Pd", "Pd", "Pd", "Pd", "Pd", "Pd", "Pd", "B", "Zn", "Zn", "Zn", "Zn", "O", "Zn", "O", "O", "O", "Zn", "O", "O", "Zn", "Zn", "Zn", "Zn", "Zn", "O", "O", "Zn", "O", "O", "O", "O", "Zn", "Zn", "Zn", "Zn", "Zn", "Zn", "O", "O", "O", "O", "O", "O", "Zn", "Zn", "Zn", "Zn", "Zn", "Zn", "O", "O", "O", "O", "O", "O", "Zn", "Zn", "Zn", "Zn", "Zn", "Zn", "O", "O", "O", "O", "O", "O", "Zn", "Zn", "Zn", "Zn", "Zn", "Zn", "O", "O", "O", "O", "O", "O", "Zn", "Zn", "Zn", "Zn", "Zn", "Zn", "O", "O", "O", "O", "O", "O", "Zn", "Zn", "Zn", "Zn", "Zn", "Zn", "O", "O", "O", "O", "O", "O", "B", "Zn", "Zn", "Zn", "Zn", "O", "O", "O", "O", "O", "O", "B", "B", "B", "Zn", "Zn", "Pd", "Pd", "Pd", "Pd", "Pd", "Pd", "Pd", "Pd", "B", "B", "B", "B", "Pd", "Pd", "Pd", "Pd", "Pd", "Pd", "Pd", "Pd", "B", "B", "B", "B", "Pd", "Pd", "Pd", "Pd", "Pd", "Pd", "Pd", "Pd", "B", "B", "B", "B", "Pd", "Pd", "Pd", "Pd"], "cartesian_positions_angstrom": [[2.786, 5.538, -15.453], [-2.267, 8.789, -15.429], [0.083, 4.597, -15.464], [0.406, 9.797, -15.404], [-2.466, 6.817, -14.6], [-1.414, 10.551, -14.574], [0.962, 6.238, -14.515], [-0.206, 2.686, -14.477], [1.608, 2.344, -13.45], [-3.155, 5.123, -13.589], [-0.797, 0.942, -13.467], [-0.772, 6.616, -13.416], [-3.331, 7.811, -12.832], [1.669, 5.12, -12.914], [-0.816, 3.841, -12.918], [-0.944, 9.349, -12.918], [-2.902, 9.437, -11.686], [-0.319, 11.028, -11.005], [1.656, 8.437, -10.961], [1.526, 3.261, -10.995], [0.029, 5.579, -10.886], [1.664, 1.193, -10.392], [3.201, 5.65, -10.72], [3.237, 3.765, -10.123], [-1.6, 6.378, -10.042], [1.566, 6.606, -10.118], [-1.256, 8.034, -10.85], [0.043, 9.304, -10.079], [-0.059, 3.773, -10.02], [3.239, 3.756, -8.142], [1.602, 6.568, -8.141], [-1.619, 6.508, -8.078], [-0.01, 3.76, -8.063], [0.022, 9.348, -8.116], [-1.63, 8.421, -7.563], [3.218, 5.614, -7.512], [-3.226, 9.376, -8.11], [1.631, 2.804, -7.528], [0.023, 0.023, -7.566], [0.014, 5.625, -7.465], [1.613, 8.418, -7.472], [-3.242, 5.612, -5.498], [-1.621, 8.419, -5.545], [-1.625, 2.806, -5.529], [0.005, 5.616, -5.492], [0.001, 0.006, -5.548], [1.624, 2.807, -5.523], [-0.013, 9.361, -4.922], [1.619, 0.934, -4.925], [1.628, 6.549, -4.898], [-1.62, 6.561, -4.911], [3.244, 3.739, -4.919], [0.002, 3.735, -4.913], [0.0, 9.35, -2.929], [1.619, 0.935, -2.929], [1.619, 6.545, -2.929], [-1.619, 6.545, -2.929], [3.239, 3.74, -2.929], [0.0, 3.74, -2.929], [-3.239, 5.61, -2.296], [-1.619, 8.415, -2.296], [-1.619, 2.805, -2.296], [0.0, 5.61, -2.296], [0.0, 0.0, -2.296], [1.619, 2.805, -2.296], [-3.239, 5.61, -0.316], [-1.619, 8.415, -0.316], [-1.619, 2.805, -0.316], [0.0, 5.61, -0.316], [0.0, 0.0, -0.316], [1.619, 2.805, -0.316], [0.0, 9.35, 0.316], [1.619, 0.935, 0.316], [1.619, 6.545, 0.316], [-1.619, 6.545, 0.316], [3.239, 3.74, 0.316], [0.0, 3.74, 0.316], [0.0, 9.35, 2.296], [1.619, 0.935, 2.296], [1.619, 6.545, 2.296], [-1.619, 6.545, 2.296], [3.239, 3.74, 2.296], [0.0, 3.74, 2.296], [-3.239, 5.61, 2.929], [-1.619, 8.415, 2.929], [-1.619, 2.805, 2.929], [0.0, 5.61, 2.929], [0.0, 0.0, 2.929], [1.619, 2.805, 2.929], [-3.245, 5.605, 4.883], [-1.632, 8.429, 4.887], [-1.615, 2.79, 4.903], [-0.008, 5.608, 4.892], [0.015, -0.015, 4.891], [1.618, 2.799, 4.887], [-0.008, 9.341, 5.568], [1.611, 0.944, 5.625], [1.615, 6.549, 5.495], [-1.636, 6.565, 5.535], [3.248, 3.698, 5.539], [0.02, 3.734, 5.538], [3.335, 3.779, 7.483], [0.0, 9.255, 7.51], [-1.639, 6.555, 7.48], [-3.248, 9.308, 7.563], [-0.102, 3.763, 7.502], [1.662, 6.496, 7.463], [3.238, 5.578, 8.009], [-0.009, 5.635, 8.06], [1.628, 8.396, 8.183], [0.004, 11.144, 8.2], [-1.65, 8.423, 8.266], [1.654, 2.845, 8.365], [1.597, 3.184, 9.702], [0.146, 5.607, 10.006], [-0.117, 10.857, 10.074], [-2.793, 5.199, 10.032], [-1.754, 8.102, 10.18], [0.508, 3.638, 10.326], [2.823, 3.085, 10.453], [1.778, 6.298, 10.65], [-1.477, 6.329, 10.779], [-3.433, 8.826, 10.973], [-0.239, 9.108, 11.047], [2.919, 3.241, 11.818], [1.122, 0.893, 12.176], [0.015, 8.699, 12.287], [0.245, 3.721, 12.322], [2.306, 6.008, 12.415], [-0.354, 6.391, 13.012], [-0.723, 1.41, 13.105], [-3.071, 5.672, 13.277], [2.072, 2.272, 13.37], [-0.756, 8.877, 14.272], [-3.663, 8.244, 14.294], [-1.146, 4.021, 14.456], [1.631, 4.737, 14.501], [-0.094, 5.82, 14.964], [-3.735, 6.339, 15.148], [-1.296, 2.066, 15.222], [-2.47, 9.601, 15.278], [0.669, 2.286, 15.929], [-1.778, 6.708, 15.845], [3.598, 2.865, 15.874], [1.198, 7.179, 15.911], [-2.273, 9.1, 17.29], [0.108, 4.916, 17.074], [0.652, 9.636, 17.196], [3.076, 5.4, 17.206], [3.814, 2.258, 17.916], [1.328, 6.38, 17.9], [0.136, 2.968, 17.911], [-2.256, 7.085, 17.912], [2.076, 3.249, 18.621], [-0.34, 7.426, 18.659], [0.167, 0.953, 18.672], [-2.241, 5.106, 18.598], [-0.914, 9.951, 19.937], [1.566, 5.729, 19.922], [-2.805, 7.591, 19.92], [-0.341, 3.445, 19.934], [0.389, 0.206, 20.679], [-2.021, 4.466, 20.626], [1.634, 3.772, 20.653], [-0.892, 7.995, 20.681], [3.533, 3.846, 21.544], [1.08, 8.083, 21.416], [1.431, 1.852, 21.468], [-0.996, 6.076, 21.501]]}, "structure_relaxed_in_r2scan": {"lattice_angstrom": [[4.858, 2.805, 0.0], [-4.858, 8.415, 0.0], [-1.687, -0.915, 37.965]], "species": ["Pd", "Pd", "Pd", "Pd", "B", "B", "B", "B", "Pd", "Pd", "Pd", "Pd", "Pd", "Pd", "Pd", "Pd", "B", "Zn", "Zn", "Zn", "Zn", "O", "Zn", "O", "O", "O", "Zn", "O", "O", "Zn", "Zn", "Zn", "Zn", "Zn", "O", "O", "Zn", "O", "O", "O", "O", "Zn", "Zn", "Zn", "Zn", "Zn", "Zn", "O", "O", "O", "O", "O", "O", "Zn", "Zn", "Zn", "Zn", "Zn", "Zn", "O", "O", "O", "O", "O", "O", "Zn", "Zn", "Zn", "Zn", "Zn", "Zn", "O", "O", "O", "O", "O", "O", "Zn", "Zn", "Zn", "Zn", "Zn", "Zn", "O", "O", "O", "O", "O", "O", "Zn", "Zn", "Zn", "Zn", "Zn", "Zn", "O", "O", "O", "O", "O", "O", "Zn", "Zn", "Zn", "Zn", "Zn", "Zn", "O", "O", "O", "O", "O", "O", "B", "Zn", "Zn", "Zn", "Zn", "O", "O", "O", "O", "O", "O", "B", "B", "B", "Zn", "Zn", "Pd", "Pd", "Pd", "Pd", "Pd", "Pd", "Pd", "Pd", "B", "B", "B", "B", "Pd", "Pd", "Pd", "Pd", "Pd", "Pd", "Pd", "Pd", "B", "B", "B", "B", "Pd", "Pd", "Pd", "Pd", "Pd", "Pd", "Pd", "Pd", "B", "B", "B", "B", "Pd", "Pd", "Pd", "Pd"], "cartesian_positions_angstrom": [[2.853, 5.818, -15.483], [-2.029, 8.653, -15.483], [0.435, 4.426, -15.494], [0.454, 10.003, -15.444], [-2.489, 6.813, -14.534], [-1.416, 10.471, -14.548], [0.99, 6.203, -14.474], [-0.201, 2.655, -14.46], [1.623, 2.249, -13.417], [-3.164, 5.122, -13.539], [-0.808, 0.912, -13.492], [-0.752, 6.591, -13.415], [-3.313, 7.799, -12.764], [1.753, 5.101, -12.928], [-0.752, 3.869, -12.954], [-0.85, 9.3, -12.968], [-3.063, 9.442, -11.623], [-0.424, 10.989, -11.063], [1.611, 8.431, -10.963], [1.484, 3.304, -11.043], [0.011, 5.609, -10.943], [1.657, 1.217, -10.318], [3.206, 5.689, -10.778], [3.203, 3.789, -10.148], [-1.636, 6.369, -10.036], [1.552, 6.594, -10.115], [-1.301, 7.995, -10.926], [-0.04, 9.282, -10.094], [-0.075, 3.808, -10.026], [3.222, 3.76, -8.182], [1.588, 6.568, -8.164], [-1.634, 6.51, -8.097], [-0.022, 3.769, -8.087], [-0.005, 9.342, -8.149], [-1.663, 8.426, -7.549], [3.21, 5.614, -7.506], [-3.245, 9.378, -8.185], [1.618, 2.801, -7.53], [0.007, 0.025, -7.573], [0.001, 5.628, -7.45], [1.589, 8.419, -7.465], [-3.25, 5.616, -5.51], [-1.633, 8.424, -5.561], [-1.628, 2.805, -5.54], [0.001, 5.618, -5.498], [-0.002, 0.01, -5.577], [1.621, 2.805, -5.547], [-0.021, 9.366, -4.909], [1.608, 0.937, -4.908], [1.626, 6.551, -4.883], [-1.626, 6.564, -4.896], [3.24, 3.736, -4.909], [0.001, 3.734, -4.9], [0.0, 9.35, -2.929], [1.619, 0.935, -2.929], [1.619, 6.545, -2.929], [-1.619, 6.545, -2.929], [3.239, 3.74, -2.929], [0.0, 3.74, -2.929], [-3.239, 5.61, -2.296], [-1.619, 8.415, -2.296], [-1.619, 2.805, -2.296], [0.0, 5.61, -2.296], [0.0, 0.0, -2.296], [1.619, 2.805, -2.296], [-3.239, 5.61, -0.316], [-1.619, 8.415, -0.316], [-1.619, 2.805, -0.316], [0.0, 5.61, -0.316], [0.0, 0.0, -0.316], [1.619, 2.805, -0.316], [0.0, 9.35, 0.316], [1.619, 0.935, 0.316], [1.619, 6.545, 0.316], [-1.619, 6.545, 0.316], [3.239, 3.74, 0.316], [0.0, 3.74, 0.316], [0.0, 9.35, 2.296], [1.619, 0.935, 2.296], [1.619, 6.545, 2.296], [-1.619, 6.545, 2.296], [3.239, 3.74, 2.296], [0.0, 3.74, 2.296], [-3.239, 5.61, 2.929], [-1.619, 8.415, 2.929], [-1.619, 2.805, 2.929], [0.0, 5.61, 2.929], [0.0, 0.0, 2.929], [1.619, 2.805, 2.929], [-3.238, 5.602, 4.892], [-1.635, 8.424, 4.897], [-1.617, 2.789, 4.926], [-0.007, 5.613, 4.905], [0.021, -0.018, 4.896], [1.615, 2.796, 4.891], [-0.009, 9.336, 5.554], [1.612, 0.941, 5.623], [1.613, 6.552, 5.494], [-1.639, 6.565, 5.54], [3.249, 3.686, 5.517], [0.024, 3.737, 5.52], [3.335, 3.747, 7.475], [-0.004, 9.244, 7.504], [-1.649, 6.547, 7.506], [-3.249, 9.301, 7.577], [-0.094, 3.769, 7.504], [1.662, 6.504, 7.491], [3.246, 5.558, 7.921], [-0.011, 5.635, 8.041], [1.615, 8.395, 8.179], [0.007, 11.126, 8.189], [-1.645, 8.421, 8.259], [1.649, 2.832, 8.324], [1.59, 3.172, 9.669], [0.127, 5.594, 10.017], [-0.12, 10.865, 10.082], [-2.902, 5.256, 10.097], [-1.733, 8.129, 10.204], [0.497, 3.629, 10.279], [2.823, 3.088, 10.399], [1.796, 6.285, 10.578], [-1.493, 6.335, 10.731], [-3.424, 8.856, 10.908], [-0.132, 9.046, 11.016], [2.911, 3.264, 11.771], [1.102, 0.906, 12.126], [0.037, 8.683, 12.304], [0.256, 3.728, 12.322], [2.295, 6.03, 12.381], [-0.333, 6.407, 13.039], [-0.715, 1.384, 13.073], [-3.034, 5.682, 13.282], [2.067, 2.277, 13.313], [-0.734, 8.911, 14.246], [-3.606, 8.246, 14.224], [-1.117, 3.994, 14.415], [1.64, 4.778, 14.473], [-0.123, 5.77, 15.007], [-3.735, 6.378, 15.16], [-1.276, 2.037, 15.196], [-2.462, 9.639, 15.231], [0.688, 2.331, 15.882], [-1.78, 6.748, 15.823], [3.669, 2.839, 15.827], [1.194, 7.191, 15.872], [-2.259, 9.132, 17.242], [0.072, 4.97, 17.096], [0.671, 9.617, 17.208], [3.092, 5.407, 17.155], [3.871, 2.279, 17.884], [1.407, 6.433, 17.854], [0.201, 3.016, 17.837], [-2.208, 7.152, 17.895], [2.123, 3.121, 18.666], [-0.312, 7.267, 18.744], [0.064, 1.07, 18.702], [-2.37, 5.233, 18.692], [-0.637, 9.861, 19.834], [1.857, 5.638, 19.807], [-2.748, 7.916, 19.826], [-0.278, 3.747, 19.792], [0.342, 0.254, 20.704], [-2.04, 4.455, 20.693], [1.608, 3.754, 20.698], [-0.877, 7.962, 20.727], [3.411, 3.482, 21.694], [0.991, 7.704, 21.604], [1.052, 1.963, 21.628], [-1.382, 6.166, 21.673]]}}, {"contact_face": "(111)", "contact_strains_percent": [1.6, -4.2], "area_angstrom2": 63.6, "formula": "B23O63Pd48Zn63", "electron_barrier_eV": -0.24, "hole_barrier_eV": 2.74, "interface_energy_J_per_m2": 1.01, "rough_electron_barrier_at_the_opposite_face_eV": 0.15, "k_mesh": [6, 2, 1], "largest_force_eV_per_angstrom": 0.057, "relaxation_settled": true, "thickest_mixed_layer_angstrom": 0.0, "contact_atoms": 71, "contact_atoms_over_3.6_angstrom_from_the_semiconductors": 48, "structure_from_the_learned_potential": {"lattice_angstrom": [[4.858, 2.805, 0.0], [-8.097, 8.415, 0.0], [0.966, -2.598, 38.099]], "species": ["Pd", "Pd", "Pd", "Pd", "B", "B", "Pd", "Pd", "Pd", "Pd", "B", "B", "Pd", "Pd", "Pd", "Pd", "Pd", "Pd", "Pd", "Pd", "B", "Zn", "Zn", "Zn", "O", "Zn", "Zn", "Zn", "Zn", "O", "O", "O", "O", "O", "O", "Zn", "Zn", "Zn", "Zn", "Zn", "Zn", "O", "Zn", "O", "O", "O", "O", "O", "O", "Zn", "Zn", "Zn", "Zn", "Zn", "Zn", "Zn", "O", "O", "O", "O", "O", "O", "O", "Zn", "Zn", "Zn", "Zn", "Zn", "Zn", "Zn", "O", "O", "O", "O", "O", "O", "O", "Zn", "Zn", "Zn", "Zn", "Zn", "Zn", "Zn", "O", "O", "O", "O", "O", "O", "O", "Zn", "Zn", "Zn", "Zn", "Zn", "Zn", "Zn", "O", "O", "O", "O", "O", "O", "O", "Zn", "Zn", "Zn", "Zn", "Zn", "Zn", "Zn", "O", "O", "O", "O", "O", "O", "O", "Zn", "Zn", "Zn", "Zn", "Zn", "Zn", "Zn", "O", "O", "O", "O", "O", "O", "O", "Zn", "Zn", "Zn", "Zn", "Zn", "Zn", "Zn", "O", "O", "O", "O", "O", "O", "O", "B", "B", "B", "Pd", "Pd", "Pd", "Pd", "B", "Pd", "Pd", "Pd", "Pd", "B", "B", "Pd", "Pd", "Pd", "Pd", "B", "B", "Pd", "Pd", "Pd", "Pd", "B", "B", "Pd", "Pd", "Pd", "Pd", "B", "B", "Pd", "Pd", "Pd", "Pd", "B", "B", "Pd", "Pd", "Pd", "Pd", "B", "B", "Pd", "Pd", "Pd", "Pd", "B", "B"], "cartesian_positions_angstrom": [[0.567, 6.722, -15.639], [1.392, 3.903, -15.608], [-5.079, 6.771, -15.589], [-5.918, 9.507, -15.57], [-1.292, 7.796, -15.325], [0.348, 2.16, -15.176], [-1.537, 3.236, -15.172], [-2.322, 6.051, -15.148], [-3.118, 8.913, -15.112], [4.133, 3.229, -15.053], [1.507, 5.49, -14.17], [-4.933, 8.36, -14.059], [-0.849, 7.8, -13.283], [-0.31, 4.991, -13.32], [0.461, 2.145, -13.138], [-6.665, 7.763, -13.179], [-4.737, 10.056, -12.922], [-2.962, 4.381, -12.956], [-3.681, 7.096, -12.919], [2.518, 4.311, -12.891], [-1.679, 6.205, -12.036], [-1.794, 8.811, -11.139], [-0.006, 0.096, -10.989], [0.544, 5.398, -11.013], [-1.544, 6.423, -10.72], [-1.469, 2.936, -10.912], [1.774, 2.753, -10.85], [-4.922, 8.419, -10.874], [-3.648, 5.474, -10.794], [3.306, 3.829, -10.148], [-3.332, 9.403, -10.145], [1.593, 0.939, -10.119], [0.139, 3.717, -10.124], [-5.028, 6.571, -10.074], [-3.134, 3.763, -10.02], [-3.267, 9.375, -8.183], [3.271, 3.756, -8.174], [0.034, 3.723, -8.158], [1.611, 0.948, -8.152], [-4.913, 6.576, -8.112], [-3.208, 3.72, -8.071], [-3.272, 5.623, -7.532], [-1.626, 6.537, -7.893], [-0.0, 5.606, -7.523], [-1.658, 8.411, -7.522], [1.656, 2.821, -7.525], [-4.864, 8.43, -7.512], [-8.088, 8.417, -7.515], [-1.58, 2.813, -7.5], [-4.867, 8.433, -5.534], [-3.261, 5.61, -5.509], [-1.639, 8.438, -5.51], [-1.599, 2.795, -5.521], [0.014, 5.593, -5.504], [-0.001, 0.008, -5.539], [1.635, 2.802, -5.544], [1.614, 0.941, -4.909], [-4.868, 6.553, -4.919], [-3.249, 9.359, -4.908], [-3.231, 3.742, -4.922], [-1.62, 6.546, -4.939], [3.242, 3.741, -4.906], [0.014, 3.737, -4.91], [1.619, 0.935, -2.929], [-4.858, 6.545, -2.929], [-3.239, 9.35, -2.929], [-3.239, 3.74, -2.929], [-1.619, 6.545, -2.929], [3.239, 3.74, -2.929], [0.0, 3.74, -2.929], [-4.858, 8.415, -2.296], [-3.239, 5.61, -2.296], [-1.619, 8.415, -2.296], [-1.619, 2.805, -2.296], [0.0, 5.61, -2.296], [0.0, 0.0, -2.296], [1.619, 2.805, -2.296], [-4.858, 8.415, -0.316], [-3.239, 5.61, -0.316], [-1.619, 8.415, -0.316], [-1.619, 2.805, -0.316], [0.0, 5.61, -0.316], [0.0, 0.0, -0.316], [1.619, 2.805, -0.316], [1.619, 0.935, 0.316], [-4.858, 6.545, 0.316], [-3.239, 9.35, 0.316], [-3.239, 3.74, 0.316], [-1.619, 6.545, 0.316], [3.239, 3.74, 0.316], [0.0, 3.74, 0.316], [1.619, 0.935, 2.296], [-4.858, 6.545, 2.296], [-3.239, 9.35, 2.296], [-3.239, 3.74, 2.296], [-1.619, 6.545, 2.296], [3.239, 3.74, 2.296], [0.0, 3.74, 2.296], [-4.858, 8.415, 2.929], [-3.239, 5.61, 2.929], [-1.619, 8.415, 2.929], [-1.619, 2.805, 2.929], [0.0, 5.61, 2.929], [0.0, 0.0, 2.929], [1.619, 2.805, 2.929], [-4.863, 8.401, 4.889], [-3.236, 5.596, 4.891], [-1.618, 8.404, 4.891], [-1.62, 2.808, 4.901], [0.005, 5.606, 4.904], [-0.009, 0.003, 4.888], [1.616, 2.809, 4.896], [1.618, 0.93, 5.529], [-4.857, 6.532, 5.545], [-3.241, 9.346, 5.519], [-3.238, 3.74, 5.568], [-1.624, 6.54, 5.547], [3.238, 3.741, 5.55], [0.0, 3.739, 5.558], [-3.253, 9.345, 7.463], [-6.469, 9.349, 7.478], [-1.64, 6.518, 7.505], [3.23, 3.752, 7.513], [-4.83, 6.511, 7.498], [-3.234, 3.745, 7.539], [-0.0, 3.732, 7.529], [-0.019, 5.621, 8.158], [-4.849, 8.396, 8.125], [-1.62, 2.795, 8.189], [1.636, 2.788, 8.156], [-1.641, 8.414, 8.142], [-3.237, 11.201, 8.152], [-3.232, 5.615, 8.238], [-1.561, 8.458, 10.052], [-4.944, 8.3, 10.061], [-7.966, 8.446, 10.073], [0.117, 5.529, 10.11], [1.539, 2.695, 10.119], [-1.614, 2.971, 10.167], [-3.312, 5.558, 10.23], [0.049, 3.72, 10.683], [-3.253, 3.727, 10.762], [-6.422, 9.303, 10.755], [3.306, 3.724, 10.753], [-4.89, 6.524, 10.781], [-3.276, 9.338, 10.813], [-1.612, 6.623, 10.883], [3.286, 3.663, 12.094], [-3.528, 9.288, 12.15], [-1.451, 6.806, 12.234], [0.598, 5.902, 12.969], [-5.138, 5.754, 13.024], [-5.619, 8.725, 13.01], [1.474, 3.12, 13.144], [-0.35, 4.138, 13.326], [-3.842, 10.841, 13.492], [-3.006, 7.794, 13.481], [-1.455, 2.412, 13.561], [-2.107, 5.201, 13.559], [-4.012, 4.723, 14.364], [2.455, 1.748, 14.42], [-6.581, 6.961, 15.214], [-0.096, 4.035, 15.439], [-0.884, 6.949, 15.455], [0.667, 1.235, 15.455], [-2.733, 8.047, 15.633], [-1.21, 2.304, 15.688], [-4.623, 9.011, 15.869], [-3.039, 3.434, 15.836], [-3.814, 6.245, 15.881], [2.616, 3.341, 15.922], [0.054, 5.638, 16.819], [-6.426, 8.326, 16.78], [-2.497, 7.846, 17.748], [-0.914, 2.2, 17.775], [-1.719, 5.017, 17.786], [-3.339, 10.596, 17.806], [-3.575, 6.101, 18.003], [2.875, 3.246, 18.021], [-5.438, 7.164, 18.229], [1.027, 4.365, 18.219], [0.22, 7.159, 18.292], [1.823, 1.489, 18.275], [-0.747, 3.779, 19.19], [-2.36, 9.382, 19.217], [-3.305, 6.004, 20.122], [3.145, 3.159, 20.115], [-2.531, 3.163, 20.136], [-4.15, 8.758, 20.166], [0.489, 7.06, 20.41], [2.075, 1.394, 20.389], [-1.383, 8.123, 20.595], [0.232, 2.503, 20.562], [-0.588, 5.309, 20.653], [-7.082, 8.069, 20.708], [-1.533, 1.937, 21.546], [-3.159, 7.561, 21.6]]}, "structure_relaxed_in_r2scan": {"lattice_angstrom": [[4.858, 2.805, 0.0], [-8.097, 8.415, 0.0], [0.988, -2.6, 38.071]], "species": ["Pd", "Pd", "Pd", "Pd", "B", "B", "Pd", "Pd", "Pd", "Pd", "B", "B", "Pd", "Pd", "Pd", "Pd", "Pd", "Pd", "Pd", "Pd", "B", "Zn", "Zn", "Zn", "O", "Zn", "Zn", "Zn", "Zn", "O", "O", "O", "O", "O", "O", "Zn", "Zn", "Zn", "Zn", "Zn", "Zn", "O", "Zn", "O", "O", "O", "O", "O", "O", "Zn", "Zn", "Zn", "Zn", "Zn", "Zn", "Zn", "O", "O", "O", "O", "O", "O", "O", "Zn", "Zn", "Zn", "Zn", "Zn", "Zn", "Zn", "O", "O", "O", "O", "O", "O", "O", "Zn", "Zn", "Zn", "Zn", "Zn", "Zn", "Zn", "O", "O", "O", "O", "O", "O", "O", "Zn", "Zn", "Zn", "Zn", "Zn", "Zn", "Zn", "O", "O", "O", "O", "O", "O", "O", "Zn", "Zn", "Zn", "Zn", "Zn", "Zn", "Zn", "O", "O", "O", "O", "O", "O", "O", "Zn", "Zn", "Zn", "Zn", "Zn", "Zn", "Zn", "O", "O", "O", "O", "O", "O", "O", "Zn", "Zn", "Zn", "Zn", "Zn", "Zn", "Zn", "O", "O", "O", "O", "O", "O", "O", "B", "B", "B", "Pd", "Pd", "Pd", "Pd", "B", "Pd", "Pd", "Pd", "Pd", "B", "B", "Pd", "Pd", "Pd", "Pd", "B", "B", "Pd", "Pd", "Pd", "Pd", "B", "B", "Pd", "Pd", "Pd", "Pd", "B", "B", "Pd", "Pd", "Pd", "Pd", "B", "B", "Pd", "Pd", "Pd", "Pd", "B", "B", "Pd", "Pd", "Pd", "Pd", "B", "B"], "cartesian_positions_angstrom": [[0.56, 6.726, -15.615], [1.375, 3.912, -15.576], [-5.082, 6.789, -15.545], [-5.93, 9.499, -15.508], [-1.294, 7.818, -15.304], [0.333, 2.163, -15.192], [-1.544, 3.224, -15.173], [-2.316, 6.047, -15.143], [-3.128, 8.916, -15.104], [4.129, 3.227, -15.065], [1.494, 5.508, -14.14], [-4.91, 8.352, -13.997], [-0.836, 7.788, -13.278], [-0.322, 4.99, -13.301], [0.462, 2.147, -13.149], [-6.675, 7.741, -13.168], [-4.72, 10.092, -12.93], [-2.946, 4.374, -12.969], [-3.622, 7.09, -12.906], [2.526, 4.31, -12.886], [-1.696, 6.203, -11.973], [-1.812, 8.794, -11.15], [-0.012, 0.097, -11.01], [0.581, 5.386, -11.025], [-1.442, 6.443, -10.68], [-1.461, 2.946, -10.93], [1.783, 2.736, -10.875], [-4.933, 8.411, -10.927], [-3.707, 5.451, -10.858], [3.303, 3.834, -10.151], [-3.35, 9.387, -10.152], [1.592, 0.922, -10.123], [0.154, 3.705, -10.128], [-5.051, 6.568, -10.082], [-3.123, 3.775, -10.022], [-3.273, 9.374, -8.207], [3.269, 3.756, -8.194], [0.032, 3.719, -8.179], [1.609, 0.946, -8.174], [-4.916, 6.58, -8.139], [-3.207, 3.722, -8.092], [-3.268, 5.63, -7.533], [-1.625, 6.535, -7.966], [-0.008, 5.607, -7.525], [-1.661, 8.402, -7.526], [1.657, 2.819, -7.515], [-4.866, 8.43, -7.501], [-8.091, 8.415, -7.507], [-1.58, 2.811, -7.489], [-4.866, 8.432, -5.539], [-3.259, 5.613, -5.528], [-1.639, 8.432, -5.531], [-1.6, 2.797, -5.526], [0.009, 5.596, -5.523], [-0.001, 0.006, -5.547], [1.635, 2.803, -5.551], [1.614, 0.94, -4.899], [-4.87, 6.549, -4.91], [-3.245, 9.356, -4.898], [-3.235, 3.743, -4.914], [-1.622, 6.544, -4.923], [3.242, 3.74, -4.895], [0.015, 3.74, -4.9], [1.619, 0.935, -2.929], [-4.858, 6.545, -2.929], [-3.239, 9.35, -2.929], [-3.239, 3.74, -2.929], [-1.619, 6.545, -2.929], [3.239, 3.74, -2.929], [0.0, 3.74, -2.929], [-4.858, 8.415, -2.296], [-3.239, 5.61, -2.296], [-1.619, 8.415, -2.296], [-1.619, 2.805, -2.296], [0.0, 5.61, -2.296], [0.0, 0.0, -2.296], [1.619, 2.805, -2.296], [-4.858, 8.415, -0.316], [-3.239, 5.61, -0.316], [-1.619, 8.415, -0.316], [-1.619, 2.805, -0.316], [0.0, 5.61, -0.316], [0.0, 0.0, -0.316], [1.619, 2.805, -0.316], [1.619, 0.935, 0.316], [-4.858, 6.545, 0.316], [-3.239, 9.35, 0.316], [-3.239, 3.74, 0.316], [-1.619, 6.545, 0.316], [3.239, 3.74, 0.316], [0.0, 3.74, 0.316], [1.619, 0.935, 2.296], [-4.858, 6.545, 2.296], [-3.239, 9.35, 2.296], [-3.239, 3.74, 2.296], [-1.619, 6.545, 2.296], [3.239, 3.74, 2.296], [0.0, 3.74, 2.296], [-4.858, 8.415, 2.929], [-3.239, 5.61, 2.929], [-1.619, 8.415, 2.929], [-1.619, 2.805, 2.929], [0.0, 5.61, 2.929], [0.0, 0.0, 2.929], [1.619, 2.805, 2.929], [-4.865, 8.399, 4.899], [-3.239, 5.594, 4.899], [-1.619, 8.403, 4.897], [-1.621, 2.812, 4.914], [0.005, 5.602, 4.917], [-0.01, 0.002, 4.894], [1.61, 2.808, 4.907], [1.616, 0.926, 5.522], [-4.86, 6.529, 5.542], [-3.242, 9.345, 5.512], [-3.241, 3.74, 5.564], [-1.628, 6.54, 5.536], [3.236, 3.738, 5.533], [-0.002, 3.736, 5.562], [-3.257, 9.344, 7.464], [-6.48, 9.341, 7.485], [-1.65, 6.521, 7.503], [3.223, 3.748, 7.505], [-4.84, 6.5, 7.506], [-3.24, 3.747, 7.553], [-0.004, 3.727, 7.558], [-0.031, 5.627, 8.132], [-4.852, 8.389, 8.101], [-1.634, 2.782, 8.165], [1.64, 2.775, 8.137], [-1.652, 8.411, 8.147], [-3.249, 11.196, 8.147], [-3.237, 5.62, 8.232], [-1.584, 8.447, 10.068], [-4.95, 8.296, 10.041], [-8.006, 8.455, 10.077], [0.078, 5.534, 10.106], [1.539, 2.683, 10.123], [-1.645, 2.959, 10.172], [-3.321, 5.569, 10.251], [0.03, 3.708, 10.569], [-3.283, 3.73, 10.712], [-6.435, 9.282, 10.717], [3.28, 3.721, 10.775], [-4.911, 6.527, 10.763], [-3.308, 9.343, 10.817], [-1.618, 6.627, 10.895], [3.234, 3.697, 12.124], [-3.558, 9.282, 12.154], [-1.439, 6.793, 12.26], [0.588, 5.923, 12.961], [-5.125, 5.764, 13.04], [-5.601, 8.72, 13.016], [1.473, 3.11, 13.171], [-0.355, 4.156, 13.352], [-3.822, 10.858, 13.502], [-2.972, 7.817, 13.486], [-1.432, 2.411, 13.564], [-2.107, 5.22, 13.587], [-4.006, 4.709, 14.386], [2.463, 1.746, 14.439], [-6.585, 6.97, 15.238], [-0.092, 4.063, 15.443], [-0.871, 6.96, 15.476], [0.686, 1.253, 15.473], [-2.725, 8.046, 15.639], [-1.18, 2.315, 15.697], [-4.615, 8.997, 15.844], [-3.022, 3.432, 15.836], [-3.804, 6.24, 15.874], [2.655, 3.34, 15.921], [0.07, 5.639, 16.839], [-6.415, 8.339, 16.793], [-2.499, 7.859, 17.744], [-0.927, 2.214, 17.778], [-1.702, 5.031, 17.807], [-3.333, 10.598, 17.798], [-3.558, 6.106, 17.994], [2.891, 3.242, 18.016], [-5.422, 7.159, 18.225], [1.042, 4.345, 18.207], [0.255, 7.158, 18.282], [1.853, 1.478, 18.276], [-0.74, 3.783, 19.195], [-2.348, 9.381, 19.213], [-3.301, 6.006, 20.123], [3.142, 3.166, 20.112], [-2.524, 3.17, 20.147], [-4.136, 8.761, 20.165], [0.496, 7.068, 20.409], [2.092, 1.407, 20.398], [-1.375, 8.116, 20.594], [0.239, 2.49, 20.542], [-0.541, 5.307, 20.654], [-7.044, 8.069, 20.69], [-1.515, 1.937, 21.535], [-3.167, 7.547, 21.579]]}}, {"contact_face": "(111)", "contact_strains_percent": [4.7, -7.0], "area_angstrom2": 63.6, "formula": "B25O63Pd48Zn63", "electron_barrier_eV": 0.06, "hole_barrier_eV": 2.44, "interface_energy_J_per_m2": 0.91, "rough_electron_barrier_at_the_opposite_face_eV": -0.39, "k_mesh": [6, 2, 1], "largest_force_eV_per_angstrom": 0.104, "relaxation_settled": true, "thickest_mixed_layer_angstrom": 2.0, "contact_atoms": 73, "contact_atoms_over_3.6_angstrom_from_the_semiconductors": 47, "structure_from_the_learned_potential": {"lattice_angstrom": [[4.858, 2.805, 0.0], [-8.097, 8.415, 0.0], [-2.29, -1.844, 38.264]], "species": ["Pd", "Pd", "B", "B", "Pd", "Pd", "Pd", "Pd", "B", "B", "Pd", "Pd", "Pd", "Pd", "Zn", "B", "Zn", "Zn", "Zn", "Zn", "O", "O", "Zn", "O", "O", "B", "O", "O", "O", "Zn", "Zn", "Zn", "Zn", "O", "Zn", "O", "Zn", "O", "O", "O", "O", "O", "Zn", "Zn", "Zn", "Zn", "Zn", "Zn", "Zn", "Zn", "Zn", "O", "O", "O", "O", "O", "O", "O", "Zn", "Zn", "Zn", "Zn", "Zn", "Zn", "Zn", "O", "O", "O", "O", "O", "O", "O", "Zn", "Zn", "Zn", "Zn", "Zn", "Zn", "Zn", "O", "O", "O", "O", "O", "O", "O", "Zn", "Zn", "Zn", "Zn", "Zn", "Zn", "Zn", "O", "O", "O", "O", "O", "O", "O", "Zn", "Zn", "Zn", "Zn", "Zn", "Zn", "Zn", "O", "O", "O", "O", "O", "O", "O", "Zn", "Zn", "Zn", "Zn", "Zn", "Zn", "Zn", "O", "O", "O", "O", "O", "O", "O", "Zn", "Zn", "Zn", "Zn", "Zn", "Zn", "Zn", "O", "O", "O", "O", "O", "O", "O", "B", "B", "B", "Pd", "Pd", "Pd", "Pd", "Pd", "Pd", "Pd", "Pd", "B", "B", "Pd", "Pd", "Pd", "Pd", "B", "B", "Pd", "Pd", "Pd", "Pd", "B", "B", "Pd", "Pd", "Pd", "Pd", "B", "B", "Pd", "Pd", "Pd", "Pd", "B", "B", "Pd", "Pd", "Pd", "Pd", "B", "B", "Pd", "Pd", "Pd", "Pd", "B", "B", "Pd", "Pd", "Pd", "Pd", "B", "B", "Pd", "Pd"], "cartesian_positions_angstrom": [[0.746, 5.814, -15.436], [-3.272, 9.997, -15.417], [-2.859, 6.036, -14.516], [1.312, 1.838, -14.569], [2.695, 4.644, -13.763], [0.208, 3.388, -13.616], [-1.407, 9.063, -13.477], [-3.796, 7.606, -13.23], [0.795, 5.399, -13.326], [-3.356, 9.709, -13.26], [-3.874, 4.772, -13.083], [-1.232, 5.907, -13.196], [2.821, 1.959, -13.073], [0.349, 0.546, -13.222], [-1.794, 3.567, -12.014], [-4.934, 6.423, -11.827], [0.861, 2.401, -11.322], [-5.192, 8.758, -11.072], [-2.187, 8.441, -11.095], [0.068, 6.136, -11.028], [-5.021, 6.615, -10.49], [-2.956, 3.206, -10.094], [4.433, 2.775, -10.868], [1.272, 0.869, -10.12], [-3.547, 9.366, -10.077], [1.924, 4.603, -10.052], [0.661, 4.009, -10.094], [-1.557, 6.772, -10.049], [3.077, 3.912, -9.919], [-2.774, 5.823, -11.147], [1.575, 0.948, -8.183], [-3.289, 9.355, -8.139], [-1.603, 6.58, -8.1], [-3.225, 11.194, -7.466], [0.054, 3.744, -8.122], [-3.259, 5.621, -7.614], [3.273, 3.733, -7.924], [0.025, 5.631, -7.542], [-1.642, 8.45, -7.534], [-4.91, 8.401, -7.553], [-1.55, 2.849, -7.48], [1.628, 2.786, -7.47], [-4.897, 6.556, -8.1], [-3.181, 3.733, -8.062], [-4.873, 8.413, -5.547], [-3.246, 5.623, -5.547], [-1.631, 8.425, -5.524], [-1.599, 2.824, -5.475], [0.004, 5.62, -5.527], [0.012, -0.016, -5.485], [1.618, 2.792, -5.488], [1.626, 0.927, -4.905], [-4.86, 6.542, -4.939], [-3.255, 9.331, -4.917], [-3.237, 3.761, -4.938], [-1.626, 6.546, -4.944], [3.244, 3.75, -4.92], [0.016, 3.764, -4.909], [1.619, 0.935, -2.929], [-4.858, 6.545, -2.929], [-3.239, 9.35, -2.929], [-3.239, 3.74, -2.929], [-1.619, 6.545, -2.929], [3.239, 3.74, -2.929], [0.0, 3.74, -2.929], [-4.858, 8.415, -2.296], [-3.239, 5.61, -2.296], [-1.619, 8.415, -2.296], [-1.619, 2.805, -2.296], [0.0, 5.61, -2.296], [0.0, 0.0, -2.296], [1.619, 2.805, -2.296], [-4.858, 8.415, -0.316], [-3.239, 5.61, -0.316], [-1.619, 8.415, -0.316], [-1.619, 2.805, -0.316], [0.0, 5.61, -0.316], [0.0, 0.0, -0.316], [1.619, 2.805, -0.316], [1.619, 0.935, 0.316], [-4.858, 6.545, 0.316], [-3.239, 9.35, 0.316], [-3.239, 3.74, 0.316], [-1.619, 6.545, 0.316], [3.239, 3.74, 0.316], [0.0, 3.74, 0.316], [1.619, 0.935, 2.296], [-4.858, 6.545, 2.296], [-3.239, 9.35, 2.296], [-3.239, 3.74, 2.296], [-1.619, 6.545, 2.296], [3.239, 3.74, 2.296], [0.0, 3.74, 2.296], [-4.858, 8.415, 2.929], [-3.239, 5.61, 2.929], [-1.619, 8.415, 2.929], [-1.619, 2.805, 2.929], [0.0, 5.61, 2.929], [0.0, 0.0, 2.929], [1.619, 2.805, 2.929], [-4.869, 8.42, 4.891], [-3.234, 5.601, 4.896], [-1.615, 8.397, 4.896], [-1.621, 2.798, 4.907], [-0.004, 5.598, 4.893], [0.001, 0.008, 4.895], [1.614, 2.805, 4.896], [1.617, 0.941, 5.569], [-4.856, 6.549, 5.518], [-3.239, 9.351, 5.511], [-3.247, 3.73, 5.539], [-1.616, 6.531, 5.552], [3.233, 3.728, 5.56], [0.0, 3.735, 5.564], [-3.216, 9.347, 7.456], [-4.83, 6.543, 7.471], [-3.281, 3.73, 7.501], [-0.008, 3.756, 7.528], [1.62, 0.956, 7.529], [3.216, 3.714, 7.52], [-1.617, 6.496, 7.522], [-1.607, 8.413, 8.081], [-1.632, 2.796, 8.109], [-3.251, 5.59, 8.148], [-4.835, 8.434, 8.148], [-8.087, 8.395, 8.158], [-0.0, 5.595, 8.25], [1.586, 2.806, 8.252], [-1.45, 8.295, 10.009], [-1.805, 2.774, 10.036], [-4.732, 8.252, 10.062], [4.782, 2.784, 10.089], [-3.228, 5.534, 10.153], [-0.044, 5.757, 10.254], [1.6, 2.914, 10.212], [3.258, 3.759, 10.663], [-1.712, 6.554, 10.721], [-6.405, 9.289, 10.672], [-4.836, 6.495, 10.733], [-3.114, 9.306, 10.784], [-3.243, 3.724, 10.841], [-0.176, 3.752, 10.867], [-6.407, 9.334, 12.034], [-2.956, 9.127, 12.154], [-0.359, 3.727, 12.239], [-1.251, 1.416, 12.881], [-5.441, 5.904, 12.878], [-2.834, 7.101, 12.868], [1.231, 2.592, 13.175], [-2.48, 3.96, 13.076], [-4.703, 9.279, 13.383], [-7.264, 8.029, 13.386], [-0.046, 5.369, 13.514], [-1.134, 7.147, 14.032], [3.113, 2.826, 14.251], [-0.567, 3.096, 15.161], [-4.592, 7.232, 15.204], [-2.177, 8.69, 15.233], [1.954, 4.421, 15.246], [-2.52, 3.782, 15.108], [-6.473, 7.995, 15.437], [-2.003, 5.853, 15.553], [0.422, 7.261, 15.58], [4.515, 3.128, 15.806], [2.134, 1.627, 15.825], [0.92, 3.187, 16.613], [-3.08, 7.363, 16.591], [-6.578, 7.58, 17.545], [-2.538, 3.444, 17.39], [-4.112, 8.947, 17.608], [-0.129, 4.797, 17.518], [4.423, 2.655, 17.844], [0.385, 6.871, 17.69], [0.077, 1.97, 18.117], [-3.964, 6.126, 18.037], [2.487, 3.418, 18.09], [-1.547, 7.553, 18.052], [-1.095, 3.525, 18.935], [-5.055, 7.69, 18.994], [-3.756, 10.678, 19.905], [0.321, 6.494, 19.829], [-6.162, 9.253, 19.928], [-2.126, 5.088, 19.919], [2.396, 2.974, 20.144], [-1.609, 7.168, 20.15], [-1.97, 2.29, 20.415], [-5.957, 6.444, 20.431], [0.461, 3.685, 20.408], [-3.541, 7.881, 20.461], [-3.071, 3.867, 21.359], [-7.065, 7.98, 21.363], [2.344, 2.578, 22.226], [-1.731, 6.786, 22.274], [-0.078, 1.156, 22.213], [-4.166, 5.41, 22.359], [0.392, 3.279, 22.473], [-3.651, 7.498, 22.547], [0.831, 5.389, 22.712], [-3.113, 9.562, 22.836]]}, "structure_relaxed_in_r2scan": {"lattice_angstrom": [[4.858, 2.805, 0.0], [-8.097, 8.415, 0.0], [-2.278, -1.833, 38.255]], "species": ["Pd", "Pd", "B", "B", "Pd", "Pd", "Pd", "Pd", "B", "B", "Pd", "Pd", "Pd", "Pd", "Zn", "B", "Zn", "Zn", "Zn", "Zn", "O", "O", "Zn", "O", "O", "B", "O", "O", "O", "Zn", "Zn", "Zn", "Zn", "O", "Zn", "O", "Zn", "O", "O", "O", "O", "O", "Zn", "Zn", "Zn", "Zn", "Zn", "Zn", "Zn", "Zn", "Zn", "O", "O", "O", "O", "O", "O", "O", "Zn", "Zn", "Zn", "Zn", "Zn", "Zn", "Zn", "O", "O", "O", "O", "O", "O", "O", "Zn", "Zn", "Zn", "Zn", "Zn", "Zn", "Zn", "O", "O", "O", "O", "O", "O", "O", "Zn", "Zn", "Zn", "Zn", "Zn", "Zn", "Zn", "O", "O", "O", "O", "O", "O", "O", "Zn", "Zn", "Zn", "Zn", "Zn", "Zn", "Zn", "O", "O", "O", "O", "O", "O", "O", "Zn", "Zn", "Zn", "Zn", "Zn", "Zn", "Zn", "O", "O", "O", "O", "O", "O", "O", "Zn", "Zn", "Zn", "Zn", "Zn", "Zn", "Zn", "O", "O", "O", "O", "O", "O", "O", "B", "B", "B", "Pd", "Pd", "Pd", "Pd", "Pd", "Pd", "Pd", "Pd", "B", "B", "Pd", "Pd", "Pd", "Pd", "B", "B", "Pd", "Pd", "Pd", "Pd", "B", "B", "Pd", "Pd", "Pd", "Pd", "B", "B", "Pd", "Pd", "Pd", "Pd", "B", "B", "Pd", "Pd", "Pd", "Pd", "B", "B", "Pd", "Pd", "Pd", "Pd", "B", "B", "Pd", "Pd", "Pd", "Pd", "B", "B", "Pd", "Pd"], "cartesian_positions_angstrom": [[0.733, 5.798, -15.444], [-3.296, 9.969, -15.394], [-2.869, 6.037, -14.502], [1.281, 1.855, -14.564], [2.686, 4.651, -13.741], [0.208, 3.42, -13.584], [-1.386, 9.161, -13.441], [-3.763, 7.624, -13.178], [0.799, 5.432, -13.33], [-3.35, 9.738, -13.212], [-3.88, 4.778, -13.081], [-1.237, 5.937, -13.198], [2.809, 1.949, -13.091], [0.312, 0.576, -13.241], [-1.804, 3.623, -12.045], [-4.932, 6.429, -11.778], [0.86, 2.382, -11.346], [-5.192, 8.759, -11.095], [-2.186, 8.457, -11.12], [0.081, 6.106, -11.045], [-4.963, 6.588, -10.429], [-2.964, 3.166, -10.084], [4.425, 2.771, -10.908], [1.274, 0.853, -10.139], [-3.55, 9.367, -10.083], [1.92, 4.567, -10.039], [0.658, 3.972, -10.086], [-1.524, 6.79, -10.063], [3.076, 3.877, -9.901], [-2.764, 5.84, -11.14], [1.576, 0.941, -8.208], [-3.288, 9.349, -8.157], [-1.598, 6.581, -8.116], [-3.22, 11.187, -7.46], [0.046, 3.73, -8.129], [-3.263, 5.62, -7.63], [3.276, 3.72, -7.923], [0.023, 5.621, -7.539], [-1.634, 8.454, -7.539], [-4.91, 8.388, -7.56], [-1.556, 2.843, -7.471], [1.623, 2.773, -7.461], [-4.899, 6.554, -8.186], [-3.183, 3.731, -8.082], [-4.872, 8.406, -5.565], [-3.249, 5.624, -5.571], [-1.627, 8.425, -5.54], [-1.601, 2.825, -5.478], [0.002, 5.619, -5.534], [0.016, -0.02, -5.488], [1.618, 2.787, -5.488], [1.63, 0.921, -4.897], [-4.859, 6.538, -4.929], [-3.255, 9.324, -4.913], [-3.239, 3.762, -4.931], [-1.63, 6.544, -4.941], [3.246, 3.747, -4.914], [0.017, 3.762, -4.901], [1.619, 0.935, -2.929], [-4.858, 6.545, -2.929], [-3.239, 9.35, -2.929], [-3.239, 3.74, -2.929], [-1.619, 6.545, -2.929], [3.239, 3.74, -2.929], [0.0, 3.74, -2.929], [-4.858, 8.415, -2.296], [-3.239, 5.61, -2.296], [-1.619, 8.415, -2.296], [-1.619, 2.805, -2.296], [0.0, 5.61, -2.296], [0.0, 0.0, -2.296], [1.619, 2.805, -2.296], [-4.858, 8.415, -0.316], [-3.239, 5.61, -0.316], [-1.619, 8.415, -0.316], [-1.619, 2.805, -0.316], [0.0, 5.61, -0.316], [0.0, 0.0, -0.316], [1.619, 2.805, -0.316], [1.619, 0.935, 0.316], [-4.858, 6.545, 0.316], [-3.239, 9.35, 0.316], [-3.239, 3.74, 0.316], [-1.619, 6.545, 0.316], [3.239, 3.74, 0.316], [0.0, 3.74, 0.316], [1.619, 0.935, 2.296], [-4.858, 6.545, 2.296], [-3.239, 9.35, 2.296], [-3.239, 3.74, 2.296], [-1.619, 6.545, 2.296], [3.239, 3.74, 2.296], [0.0, 3.74, 2.296], [-4.858, 8.415, 2.929], [-3.239, 5.61, 2.929], [-1.619, 8.415, 2.929], [-1.619, 2.805, 2.929], [0.0, 5.61, 2.929], [0.0, 0.0, 2.929], [1.619, 2.805, 2.929], [-4.872, 8.42, 4.895], [-3.235, 5.601, 4.904], [-1.616, 8.396, 4.905], [-1.621, 2.795, 4.918], [-0.006, 5.598, 4.898], [-0.002, 0.01, 4.903], [1.615, 2.806, 4.903], [1.614, 0.941, 5.567], [-4.858, 6.551, 5.512], [-3.242, 9.351, 5.503], [-3.249, 3.728, 5.532], [-1.616, 6.53, 5.548], [3.232, 3.725, 5.566], [0.001, 3.734, 5.557], [-3.23, 9.345, 7.456], [-4.835, 6.549, 7.475], [-3.287, 3.728, 7.506], [-0.008, 3.761, 7.533], [1.611, 0.956, 7.537], [3.212, 3.71, 7.543], [-1.613, 6.492, 7.532], [-1.615, 8.414, 8.055], [-1.633, 2.8, 8.091], [-3.256, 5.592, 8.124], [-4.845, 8.434, 8.152], [-8.088, 8.385, 8.16], [-0.001, 5.594, 8.25], [1.576, 2.802, 8.257], [-1.474, 8.309, 9.99], [-1.798, 2.777, 10.028], [-4.76, 8.262, 10.079], [4.78, 2.775, 10.104], [-3.237, 5.538, 10.146], [-0.049, 5.76, 10.293], [1.591, 2.916, 10.235], [3.256, 3.761, 10.62], [-1.721, 6.563, 10.681], [-6.424, 9.296, 10.694], [-4.852, 6.489, 10.704], [-3.133, 9.286, 10.786], [-3.24, 3.729, 10.812], [-0.186, 3.765, 10.867], [-6.434, 9.346, 12.064], [-2.965, 9.11, 12.159], [-0.351, 3.691, 12.243], [-1.214, 1.499, 12.894], [-5.493, 5.929, 12.863], [-2.836, 7.054, 12.888], [1.302, 2.642, 13.169], [-2.501, 3.99, 13.09], [-4.724, 9.214, 13.384], [-7.321, 8.016, 13.385], [-0.004, 5.348, 13.509], [-1.102, 7.13, 14.03], [3.18, 2.802, 14.227], [-0.54, 3.132, 15.151], [-4.586, 7.196, 15.215], [-2.167, 8.67, 15.225], [2.017, 4.406, 15.28], [-2.521, 3.757, 15.12], [-6.459, 7.992, 15.394], [-1.983, 5.835, 15.538], [0.432, 7.228, 15.586], [4.536, 3.143, 15.803], [2.163, 1.614, 15.809], [0.933, 3.174, 16.601], [-3.067, 7.349, 16.578], [-6.559, 7.588, 17.517], [-2.531, 3.451, 17.398], [-4.085, 8.946, 17.614], [-0.106, 4.778, 17.537], [4.443, 2.651, 17.838], [0.382, 6.854, 17.697], [0.06, 1.971, 18.099], [-3.98, 6.119, 18.008], [2.495, 3.377, 18.082], [-1.55, 7.512, 18.047], [-1.096, 3.538, 18.941], [-5.056, 7.685, 18.977], [-3.746, 10.69, 19.906], [0.314, 6.514, 19.845], [-6.151, 9.264, 19.918], [-2.124, 5.099, 19.945], [2.407, 2.986, 20.142], [-1.618, 7.178, 20.155], [-1.986, 2.299, 20.406], [-5.996, 6.455, 20.396], [0.46, 3.662, 20.402], [-3.563, 7.832, 20.458], [-3.081, 3.887, 21.366], [-7.056, 8.02, 21.357], [2.343, 2.611, 22.222], [-1.732, 6.848, 22.29], [-0.075, 1.184, 22.226], [-4.158, 5.436, 22.394], [0.396, 3.299, 22.474], [-3.652, 7.52, 22.568], [0.808, 5.409, 22.699], [-3.147, 9.597, 22.786]]}}, {"contact_face": "(120)", "contact_strains_percent": [4.6, 2.9], "area_angstrom2": 72.7, "formula": "B24O72Pd49Zn72", "electron_barrier_eV": -0.09, "hole_barrier_eV": 2.59, "interface_energy_J_per_m2": 0.94, "rough_electron_barrier_at_the_opposite_face_eV": 0.36, "k_mesh": [4, 2, 1], "largest_force_eV_per_angstrom": 0.101, "relaxation_settled": true, "thickest_mixed_layer_angstrom": 0.6, "contact_atoms": 73, "contact_atoms_over_3.6_angstrom_from_the_semiconductors": 47, "structure_from_the_learned_potential": {"lattice_angstrom": [[6.478, 0.0, 0.0], [0.0, 11.219, 0.0], [1.021, -1.859, 37.0]], "species": ["Pd", "Pd", "Pd", "Pd", "Pd", "Pd", "Pd", "Pd", "B", "B", "B", "B", "Pd", "Pd", "B", "B", "Pd", "Pd", "Pd", "Pd", "Pd", "Pd", "Zn", "Zn", "Zn", "Zn", "Zn", "Zn", "Zn", "Zn", "O", "O", "O", "O", "O", "O", "O", "O", "Zn", "Zn", "Zn", "Zn", "Zn", "Zn", "Zn", "Zn", "O", "O", "O", "O", "O", "O", "O", "O", "Zn", "Zn", "Zn", "Zn", "Zn", "Zn", "Zn", "Zn", "O", "O", "O", "O", "O", "O", "O", "O", "Zn", "Zn", "Zn", "Zn", "Zn", "Zn", "Zn", "Zn", "O", "O", "O", "O", "O", "O", "O", "O", "Zn", "Zn", "Zn", "Zn", "Zn", "Zn", "Zn", "Zn", "O", "O", "O", "O", "O", "O", "O", "O", "Zn", "Zn", "Zn", "Zn", "Zn", "Zn", "Zn", "Zn", "O", "O", "O", "O", "O", "O", "O", "O", "Zn", "Zn", "Zn", "Zn", "Zn", "Zn", "Zn", "Zn", "O", "O", "O", "O", "O", "O", "O", "O", "Zn", "Zn", "Zn", "Zn", "Zn", "Zn", "Zn", "Zn", "O", "O", "O", "O", "O", "O", "O", "O", "Zn", "Zn", "Zn", "Zn", "Zn", "Zn", "Zn", "O", "O", "O", "O", "O", "O", "O", "O", "B", "B", "Zn", "B", "B", "Pd", "Pd", "Pd", "Pd", "Pd", "Pd", "Pd", "Pd", "Pd", "B", "B", "Pd", "Pd", "B", "Pd", "Pd", "B", "Pd", "Pd", "Pd", "Pd", "B", "B", "Pd", "Pd", "Pd", "Pd", "B", "B", "Pd", "Pd", "Pd", "Pd", "B", "B", "Pd", "Pd", "Pd", "Pd", "B", "B", "Pd", "Pd", "Pd", "Pd", "B", "B"], "cartesian_positions_angstrom": [[4.847, 7.995, -15.144], [1.609, 7.995, -15.151], [3.224, 2.4, -15.154], [6.466, 2.402, -15.157], [4.847, 5.094, -15.078], [1.608, 5.083, -15.074], [6.464, 10.803, -14.97], [3.227, 10.804, -14.972], [4.844, 1.009, -14.92], [1.604, 1.005, -14.918], [6.467, 8.845, -14.013], [3.226, 8.845, -14.014], [6.466, 6.864, -13.058], [3.225, 6.864, -13.057], [4.844, 5.446, -12.977], [1.605, 5.443, -12.975], [4.848, 1.245, -12.926], [1.608, 1.245, -12.925], [1.608, 9.631, -12.96], [4.846, 9.632, -12.958], [6.461, 4.094, -12.909], [3.226, 4.094, -12.909], [6.478, 11.192, -10.992], [3.239, 11.192, -10.992], [4.862, 2.892, -10.816], [1.623, 2.892, -10.815], [6.478, 5.617, -10.686], [3.239, 5.617, -10.685], [4.86, 8.342, -10.719], [1.621, 8.342, -10.72], [4.86, 0.956, -10.254], [1.622, 0.956, -10.254], [3.24, 9.363, -10.152], [0.002, 9.363, -10.152], [6.482, 3.739, -10.042], [3.243, 3.739, -10.042], [1.62, 6.529, -10.0], [4.859, 6.529, -10.0], [4.86, 0.942, -8.23], [1.621, 0.942, -8.23], [3.24, 9.376, -8.152], [0.002, 9.376, -8.152], [3.24, 3.733, -8.061], [6.479, 3.733, -8.061], [1.62, 6.552, -8.025], [4.859, 6.552, -8.025], [3.24, 0.032, -7.574], [6.479, 0.032, -7.574], [4.86, 8.45, -7.517], [1.621, 8.45, -7.516], [1.621, 2.777, -7.512], [4.86, 2.777, -7.512], [0.001, 5.602, -7.459], [3.24, 5.602, -7.459], [0.0, 5.607, -5.479], [1.62, 8.439, -5.524], [-0.0, 0.013, -5.572], [1.62, 2.785, -5.525], [3.239, 5.607, -5.479], [4.858, 8.439, -5.524], [3.239, 0.013, -5.572], [4.858, 2.785, -5.525], [4.859, 6.565, -4.906], [6.478, 9.371, -4.918], [4.858, 0.922, -4.918], [6.478, 3.728, -4.909], [1.62, 6.565, -4.906], [3.239, 9.371, -4.918], [1.62, 0.922, -4.918], [3.239, 3.728, -4.909], [4.858, 6.545, -2.929], [6.478, 9.35, -2.929], [4.858, 0.935, -2.929], [6.478, 3.74, -2.929], [1.619, 6.545, -2.929], [3.239, 9.35, -2.929], [1.619, 0.935, -2.929], [3.239, 3.74, -2.929], [0.0, 5.61, -2.296], [1.619, 8.415, -2.296], [0.0, 0.0, -2.296], [1.619, 2.805, -2.296], [3.239, 5.61, -2.296], [4.858, 8.415, -2.296], [3.239, 0.0, -2.296], [4.858, 2.805, -2.296], [0.0, 5.61, -0.316], [1.619, 8.415, -0.316], [0.0, 0.0, -0.316], [1.619, 2.805, -0.316], [3.239, 5.61, -0.316], [4.858, 8.415, -0.316], [3.239, 0.0, -0.316], [4.858, 2.805, -0.316], [4.858, 6.545, 0.316], [6.478, 9.35, 0.316], [4.858, 0.935, 0.316], [6.478, 3.74, 0.316], [1.619, 6.545, 0.316], [3.239, 9.35, 0.316], [1.619, 0.935, 0.316], [3.239, 3.74, 0.316], [4.858, 6.545, 2.296], [6.478, 9.35, 2.296], [4.858, 0.935, 2.296], [6.478, 3.74, 2.296], [1.619, 6.545, 2.296], [3.239, 9.35, 2.296], [1.619, 0.935, 2.296], [3.239, 3.74, 2.296], [0.0, 5.61, 2.929], [1.619, 8.415, 2.929], [0.0, 0.0, 2.929], [1.619, 2.805, 2.929], [3.239, 5.61, 2.929], [4.858, 8.415, 2.929], [3.239, 0.0, 2.929], [4.858, 2.805, 2.929], [-0.014, 5.59, 4.921], [1.634, 8.401, 4.891], [0.007, 0.007, 4.901], [1.593, 2.812, 4.901], [3.226, 5.6, 4.903], [4.874, 8.391, 4.898], [3.247, 0.01, 4.902], [4.846, 2.812, 4.903], [4.836, 6.53, 5.532], [6.493, 9.35, 5.509], [4.868, 0.947, 5.545], [6.459, 3.715, 5.578], [1.615, 6.54, 5.518], [3.254, 9.352, 5.495], [1.628, 0.947, 5.544], [3.22, 3.726, 5.576], [3.297, 9.334, 7.448], [0.061, 9.345, 7.466], [3.176, 3.715, 7.529], [1.531, 6.52, 7.497], [4.874, 6.477, 7.522], [4.893, 0.951, 7.511], [1.639, 0.956, 7.509], [6.424, 3.782, 7.575], [4.911, 8.389, 8.071], [6.459, 5.603, 8.094], [1.687, 8.404, 8.111], [3.263, -0.009, 8.074], [0.03, -0.005, 8.113], [3.186, 5.592, 8.17], [4.789, 2.813, 8.268], [1.559, 2.811, 8.277], [5.084, 8.396, 9.99], [1.786, 8.52, 10.048], [3.332, 11.173, 10.025], [3.017, 5.591, 10.048], [0.117, -0.046, 10.088], [4.732, 2.674, 10.192], [1.437, 2.687, 10.208], [0.152, 9.311, 10.67], [3.464, 9.299, 10.66], [1.741, 0.865, 10.701], [4.614, 6.558, 10.749], [4.943, 0.828, 10.679], [1.59, 6.668, 10.896], [3.041, 3.76, 10.988], [6.291, 3.448, 11.186], [4.847, 6.464, 12.024], [1.151, 6.593, 12.136], [3.82, 9.504, 12.566], [6.207, 3.4, 12.512], [3.056, 3.919, 12.358], [0.836, 9.55, 12.788], [2.54, 0.554, 12.798], [5.556, 0.361, 12.787], [1.35, 4.938, 13.37], [6.092, 7.237, 13.423], [4.165, 5.269, 13.512], [2.627, 7.529, 13.58], [4.326, 2.633, 13.533], [0.812, 2.339, 13.874], [0.859, 0.016, 14.022], [4.089, 0.467, 14.186], [4.263, 9.491, 15.107], [1.024, 9.512, 15.451], [2.638, 8.138, 15.54], [2.662, 3.835, 15.514], [5.894, 4.118, 15.389], [5.891, 8.176, 15.54], [5.774, 0.658, 15.494], [2.522, 0.767, 15.501], [1.01, 6.748, 15.846], [4.3, 6.812, 15.848], [1.038, 4.687, 16.561], [4.264, 4.701, 16.547], [0.956, 2.685, 17.439], [4.302, 2.676, 17.457], [5.851, 8.488, 17.654], [2.643, 8.465, 17.655], [5.85, 1.227, 17.535], [2.624, 1.339, 17.524], [5.877, 5.45, 17.768], [2.654, 5.464, 17.732], [1.011, 11.127, 17.797], [4.204, 11.079, 17.723], [1.008, 9.211, 18.812], [4.241, 9.224, 18.846], [1.01, 7.219, 19.7], [4.256, 7.219, 19.704], [5.866, 1.66, 19.65], [2.628, 1.674, 19.635], [5.87, 5.794, 19.81], [2.632, 5.814, 19.793], [5.867, 10.025, 19.938], [2.621, 10.02, 19.942], [1.023, 4.384, 19.851], [4.243, 4.384, 19.858], [1.008, 2.431, 20.789], [4.248, 2.429, 20.792]]}, "structure_relaxed_in_r2scan": {"lattice_angstrom": [[6.478, 0.0, 0.0], [0.0, 11.219, 0.0], [0.992, -1.95, 37.007]], "species": ["Pd", "Pd", "Pd", "Pd", "Pd", "Pd", "Pd", "Pd", "B", "B", "B", "B", "Pd", "Pd", "B", "B", "Pd", "Pd", "Pd", "Pd", "Pd", "Pd", "Zn", "Zn", "Zn", "Zn", "Zn", "Zn", "Zn", "Zn", "O", "O", "O", "O", "O", "O", "O", "O", "Zn", "Zn", "Zn", "Zn", "Zn", "Zn", "Zn", "Zn", "O", "O", "O", "O", "O", "O", "O", "O", "Zn", "Zn", "Zn", "Zn", "Zn", "Zn", "Zn", "Zn", "O", "O", "O", "O", "O", "O", "O", "O", "Zn", "Zn", "Zn", "Zn", "Zn", "Zn", "Zn", "Zn", "O", "O", "O", "O", "O", "O", "O", "O", "Zn", "Zn", "Zn", "Zn", "Zn", "Zn", "Zn", "Zn", "O", "O", "O", "O", "O", "O", "O", "O", "Zn", "Zn", "Zn", "Zn", "Zn", "Zn", "Zn", "Zn", "O", "O", "O", "O", "O", "O", "O", "O", "Zn", "Zn", "Zn", "Zn", "Zn", "Zn", "Zn", "Zn", "O", "O", "O", "O", "O", "O", "O", "O", "Zn", "Zn", "Zn", "Zn", "Zn", "Zn", "Zn", "Zn", "O", "O", "O", "O", "O", "O", "O", "O", "Zn", "Zn", "Zn", "Zn", "Zn", "Zn", "Zn", "O", "O", "O", "O", "O", "O", "O", "O", "B", "B", "Zn", "B", "B", "Pd", "Pd", "Pd", "Pd", "Pd", "Pd", "Pd", "Pd", "Pd", "B", "B", "Pd", "Pd", "B", "Pd", "Pd", "B", "Pd", "Pd", "Pd", "Pd", "B", "B", "Pd", "Pd", "Pd", "Pd", "B", "B", "Pd", "Pd", "Pd", "Pd", "B", "B", "Pd", "Pd", "Pd", "Pd", "B", "B", "Pd", "Pd", "Pd", "Pd", "B", "B"], "cartesian_positions_angstrom": [[4.848, 8.003, -15.125], [1.611, 8.0, -15.134], [3.222, 2.417, -15.119], [6.463, 2.417, -15.129], [4.855, 5.118, -15.07], [1.603, 5.092, -15.057], [6.46, 10.799, -15.015], [3.229, 10.797, -15.019], [4.843, 0.998, -14.922], [1.605, 0.993, -14.918], [6.469, 8.844, -13.982], [3.229, 8.843, -13.98], [6.472, 6.866, -13.044], [3.23, 6.871, -13.036], [4.851, 5.433, -12.953], [1.612, 5.434, -12.947], [4.842, 1.253, -12.935], [1.61, 1.253, -12.934], [1.61, 9.694, -12.972], [4.849, 9.696, -12.97], [6.467, 4.075, -12.928], [3.232, 4.083, -12.933], [6.475, 11.161, -11.003], [3.232, 11.158, -11.004], [4.855, 2.888, -10.816], [1.62, 2.888, -10.805], [6.477, 5.604, -10.703], [3.239, 5.602, -10.704], [4.855, 8.342, -10.766], [1.619, 8.341, -10.765], [4.854, 0.942, -10.275], [1.616, 0.945, -10.272], [3.236, 9.334, -10.146], [-0.001, 9.334, -10.151], [6.476, 3.73, -10.037], [3.238, 3.73, -10.033], [1.619, 6.525, -10.022], [4.858, 6.526, -10.023], [4.856, 0.935, -8.26], [1.618, 0.935, -8.256], [3.238, 9.364, -8.167], [-0.001, 9.364, -8.17], [3.239, 3.729, -8.066], [6.476, 3.729, -8.068], [1.619, 6.55, -8.054], [4.858, 6.55, -8.054], [3.238, 0.026, -7.576], [6.476, 0.025, -7.578], [4.858, 8.442, -7.508], [1.618, 8.442, -7.508], [1.618, 2.767, -7.507], [4.858, 2.766, -7.507], [-0.0, 5.602, -7.461], [3.239, 5.603, -7.46], [-0.0, 5.609, -5.49], [1.619, 8.438, -5.528], [-0.001, 0.012, -5.585], [1.619, 2.783, -5.53], [3.239, 5.61, -5.489], [4.858, 8.438, -5.529], [3.238, 0.012, -5.584], [4.858, 2.782, -5.53], [4.858, 6.563, -4.899], [6.477, 9.371, -4.91], [4.858, 0.918, -4.911], [6.477, 3.728, -4.904], [1.619, 6.563, -4.899], [3.238, 9.37, -4.91], [1.619, 0.918, -4.912], [3.239, 3.728, -4.904], [4.858, 6.545, -2.929], [6.478, 9.35, -2.929], [4.858, 0.935, -2.929], [6.478, 3.74, -2.929], [1.619, 6.545, -2.929], [3.239, 9.35, -2.929], [1.619, 0.935, -2.929], [3.239, 3.74, -2.929], [0.0, 5.61, -2.296], [1.619, 8.415, -2.296], [0.0, 0.0, -2.296], [1.619, 2.805, -2.296], [3.239, 5.61, -2.296], [4.858, 8.415, -2.296], [3.239, 0.0, -2.296], [4.858, 2.805, -2.296], [0.0, 5.61, -0.316], [1.619, 8.415, -0.316], [0.0, 0.0, -0.316], [1.619, 2.805, -0.316], [3.239, 5.61, -0.316], [4.858, 8.415, -0.316], [3.239, 0.0, -0.316], [4.858, 2.805, -0.316], [4.858, 6.545, 0.316], [6.478, 9.35, 0.316], [4.858, 0.935, 0.316], [6.478, 3.74, 0.316], [1.619, 6.545, 0.316], [3.239, 9.35, 0.316], [1.619, 0.935, 0.316], [3.239, 3.74, 0.316], [4.858, 6.545, 2.296], [6.478, 9.35, 2.296], [4.858, 0.935, 2.296], [6.478, 3.74, 2.296], [1.619, 6.545, 2.296], [3.239, 9.35, 2.296], [1.619, 0.935, 2.296], [3.239, 3.74, 2.296], [0.0, 5.61, 2.929], [1.619, 8.415, 2.929], [0.0, 0.0, 2.929], [1.619, 2.805, 2.929], [3.239, 5.61, 2.929], [4.858, 8.415, 2.929], [3.239, 0.0, 2.929], [4.858, 2.805, 2.929], [-0.008, 5.598, 4.923], [1.642, 8.406, 4.892], [0.014, 0.006, 4.901], [1.609, 2.815, 4.899], [3.235, 5.608, 4.899], [4.884, 8.392, 4.899], [3.261, 0.01, 4.899], [4.86, 2.814, 4.897], [4.842, 6.532, 5.54], [6.501, 9.35, 5.516], [4.877, 0.951, 5.544], [6.472, 3.718, 5.566], [1.623, 6.543, 5.518], [3.264, 9.352, 5.495], [1.638, 0.946, 5.528], [3.236, 3.733, 5.565], [3.317, 9.332, 7.448], [0.073, 9.341, 7.477], [3.226, 3.733, 7.516], [1.551, 6.526, 7.499], [4.88, 6.482, 7.536], [4.912, 0.965, 7.51], [1.663, 0.943, 7.488], [6.453, 3.785, 7.562], [4.924, 8.39, 8.086], [6.475, 5.604, 8.078], [1.707, 8.408, 8.114], [3.288, -0.008, 8.07], [0.048, 0.003, 8.097], [3.195, 5.593, 8.195], [4.828, 2.822, 8.268], [1.606, 2.81, 8.218], [5.092, 8.407, 10.015], [1.797, 8.53, 10.055], [3.371, 11.177, 10.022], [3.004, 5.591, 10.08], [0.131, -0.025, 10.075], [4.802, 2.723, 10.211], [1.558, 2.672, 10.133], [0.163, 9.34, 10.642], [3.472, 9.318, 10.677], [1.771, 0.866, 10.685], [4.606, 6.568, 10.738], [4.969, 0.873, 10.675], [1.544, 6.676, 10.866], [3.13, 3.741, 10.993], [6.428, 3.523, 11.046], [4.83, 6.479, 12.017], [1.117, 6.628, 12.113], [3.797, 9.515, 12.595], [6.69, 3.628, 12.325], [3.128, 3.896, 12.372], [0.812, 9.619, 12.793], [2.49, 0.567, 12.798], [5.48, 0.394, 12.782], [1.422, 4.956, 13.37], [6.055, 7.304, 13.423], [4.181, 5.27, 13.514], [2.609, 7.52, 13.563], [4.131, 2.597, 13.725], [0.719, 2.378, 13.832], [0.802, 0.041, 14.065], [4.034, 0.416, 14.218], [4.214, 9.498, 15.117], [0.984, 9.52, 15.464], [2.6, 8.142, 15.537], [2.612, 3.89, 15.587], [5.87, 4.171, 15.396], [5.856, 8.166, 15.526], [5.743, 0.71, 15.492], [2.469, 0.835, 15.507], [0.978, 6.739, 15.832], [4.261, 6.809, 15.841], [0.993, 4.712, 16.634], [4.234, 4.717, 16.58], [0.915, 2.656, 17.438], [4.266, 2.654, 17.453], [5.824, 8.472, 17.635], [2.609, 8.474, 17.64], [5.817, 1.2, 17.551], [2.584, 1.291, 17.551], [5.834, 5.456, 17.788], [2.625, 5.525, 17.756], [0.977, 11.099, 17.794], [4.174, 11.054, 17.703], [0.98, 9.181, 18.808], [4.211, 9.194, 18.827], [0.976, 7.173, 19.716], [4.232, 7.176, 19.719], [5.83, 1.604, 19.661], [2.602, 1.62, 19.643], [5.843, 5.748, 19.836], [2.608, 5.772, 19.818], [5.834, 9.99, 19.939], [2.595, 9.981, 19.952], [0.999, 4.328, 19.837], [4.213, 4.327, 19.859], [0.98, 2.364, 20.811], [4.22, 2.366, 20.832]]}}], "notes_on_the_results": {"notes": ["at electron barriers under 0.37 eV the Fermi level is inside r²SCAN's own conduction band, whose electrons may hold the barrier up", "in 2 of its 4 cells the two crystals have mixed, so the interface isn't abrupt: the barrier there is that of the mixed layer found, and not of the contact's own crystal and face, and the interface energy includes the heat of that reaction, as far as this thin cell and short search let it go", "the search could add or remove atoms at the chemical potentials given, as if from a reservoir, and the interface energy includes what that gained; had the two crystals been their only source, with pure elements left over, the same cells would give 0.98 J/m², or less if those elements reacted in turn"]}, "run_times": ["structure search with the learned potential PET-MAD, 5 runs (169 to 217 atoms): 670 to 964 s each on 16 vCPUs (AMD EPYC).", "r²SCAN relaxation in our DFT code, 4 runs (169 to 217 atoms): 393 to 723 s each on 16 vCPUs (Intel Xeon).", "r²SCAN single point in our DFT code (169 atoms): 2,370 s on 16 vCPUs (AMD EPYC).", "r²SCAN single point in our DFT code, 3 runs (197 to 217 atoms): 230 to 499 s each on 16 vCPUs (AMD EPYC)."]}